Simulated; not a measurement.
{"formula": "Tl(NO3)3·3H2O", "space_group": "R-3", "property": "relaxed structure and formation energy", "method": {"name": "r²SCAN+rVV10", "program": "dft", "known_error": "On molecular and organic crystals with hydrogen in our tests, none with a Hubbard U, it put 14 formation energies 0.1 eV per atom below their measured enthalpies, and made volumes 5% too small, on average. Its competing phases and elements may have used any of our builds. Put on one zero, their energies agreed within 0.13 meV per atom in nine of ten, but about one magnetic run in fifty ended in another state."}, "notes": ["The values with spin–orbit coupling rest on a further run, with no atom moved. All the others leave it out.", "The hull is built from a list of measured and predicted phases of these elements, in the same method. Most of those were relaxed by a learned potential and then loosely by DFT, which in a few left the potential's cell as it was.", "Without spin–orbit coupling, which lowers free atoms of Tl, Pb, Bi and Po, the cohesive energy is too high.", "The formation energy leaves out zero-point energy, which matters with so much hydrogen.", "The cohesive energy is relative to free atoms, and not to free molecules.", "A label such as H1 counts that element's sites, in the structure's order.", "The formation energy is relative to hcp Tl, N₂ molecules, H₂ molecules and O₂ molecules.", "Our list of phases has no other structure of this formula, so none was compared.", "In a crystal of molecules, the gap in r²SCAN+rVV10 was typically 35 to 45% narrower than by G₀W₀ in our tests."], "values": {"formation_energy_eV_per_atom": -0.705, "energy_above_hull_meV_per_atom": 0, "cohesive_energy_eV_per_atom": 3.66, "band_gap_eV": 2.88, "gap_is_direct": false, "least_direct_gap_eV": 2.89, "density_g_per_cm3": 3.52, "volume_Å3_per_atom": 9.52, "magnetic_order": "none", "formation_energy_with_spin_orbit_eV_per_atom": -0.7, "band_gap_with_spin_orbit_eV": 2.9, "least_direct_gap_with_spin_orbit_eV": 2.91, "dimensions_of_bonding": 0, "is_polar": false, "nearest_neighbours_Å": {"H–O": 0.98, "N–O": 1.24, "Tl–O": 2.3}, "neighbours": {"Tl": "9 O (3 at 2.30, 3 at 2.35 and 3 at 2.61 Å)", "N": "3 O (2 at 1.24 and 1 at 1.28 Å)", "H1": "1 O at 0.99 Å, facing 1 O at 1.76 Å (O–H···O 172°)", "H2": "1 O at 0.98 Å, facing 1 O at 2.08 Å (O–H···O 142°)", "O1": "1 N at 1.24 Å", "O2": "2 H at 0.98 and 0.99 Å (107° apart) and 1 Tl at 2.30 Å", "O3 and O4": "1 N at 1.24 to 1.28 Å and 1 Tl at 2.35 to 2.61 Å (N–O–Tl 89 to 101°)"}, "shortest_distances_of_other_pairs_Å": {"Tl–N": 2.87}, "lowest_mixture_of_other_formulas": [{"formula": "(H3O)NO3", "space_group": "Pna2_1", "share_of_atoms": 0.727, "formation_energy_eV_per_atom": -0.743, "structure_is_from": "the Materials Project"}, {"formula": "TlNO3", "space_group": "Pnma", "share_of_atoms": 0.227, "formation_energy_eV_per_atom": -0.638, "structure_is_from": "the Materials Project"}, {"formula": "O2", "space_group": "C2/m", "share_of_atoms": 0.045, "formation_energy_eV_per_atom": -0.068, "structure_is_from": "the Materials Project"}], "energy_above_that_mixture_meV_per_atom": -16}, "measured": ["Measured at an unlisted temperature: a = 11.821 Å and c = 10.889 Å (Faggiani and Brown, Acta Crystallographica B 34, 1675, 1978; COD 2106503). The relaxed volume is 4.6% smaller. In the measured cell, the relaxed fractional coordinates put every atom but H within 0.09 Å of its measured place, and every H within 0.50 Å. A measured place of H is often rough, above all where it was found with X-rays, which hardly see H and put it too near the atom that it is bonded to.", "Measured: volume 9.98 Å³/atom (diffraction)."], "structure": {"cell": {"a": 11.73, "c": 10.549}, "sites": [["Tl", "6c", 0, 0, 0.2418], ["N", "18f", 0.0097, 0.2257, 0.1246], ["H", "18f", 0.0469, 0.2394, 0.6543], ["H", "18f", 0.063, 0.8623, 0.5778], ["O", "18f", 0.0036, 0.3133, 0.0651], ["O", "18f", 0.0496, 0.1651, 0.6134], ["O", "18f", 0.0778, 0.895, 0.8931], ["O", "18f", 0.0818, 0.5146, 0.8683]], "relaxed_in": "r²SCAN+rVV10", "before_relaxation": {"source": "a measured one from the Crystallography Open Database", "space_group": "R-3", "cell": {"a": 11.821, "c": 10.889}, "sites": [["Tl", "6c", 0, 0, 0.2392], ["N", "18f", 0.0124, 0.2258, 0.126], ["H", "18f", 0.0373, 0.2287, 0.6567], ["H", "18f", 0.0993, 0.897, 0.5533], ["O", "18f", 0.0061, 0.3103, 0.0654], ["O", "18f", 0.0469, 0.1614, 0.6194], ["O", "18f", 0.0718, 0.8945, 0.8891], ["O", "18f", 0.0804, 0.5149, 0.8687]]}}, "notes_on_the_results": {"notes": ["DFT reaches this structure both by itself and after a learned potential has taken the relaxation's first steps. No distortion of lower symmetry was looked for, except any that an order of spins or orbitals brings, so the crystal may be unstable against one.", "Through its 9 O, Tl shares edges with 3 N. Through its 3 O, N shares an edge with 1 Tl.", "The strongest bonds, judged by their lengths, form separate TlN₃H₆O₁₂ groups, and the shortest contact between those is H–O at 1.76 Å. Between atoms other than H it is O–O at 2.74 Å.", "The relaxed crystal is itself among the listed phases, one from the Materials Project, and the Materials Project or the COD lists a sample in its space group.", "No moments survive from a start with parallel spins.", "The band gap is indirect, from the zone-boundary point k = (0.5, 0, 0.5) to Γ. The least direct gap lies at Γ. Here k is in the reciprocal axes of the conventional cell."]}, "run_times": {"relaxation_and_ground_state": ["The learned potential PET-MAD, first guess at the structure, which DFT may not use (44 atoms): 20 s on 4 vCPUs (Intel Xeon).", "r²SCAN+rVV10 single point, 3 runs (44 atoms, 3×3×3 k-mesh): from 4 s to 8 s (spin-polarised) on 16 vCPUs (AMD EPYC), summing to 20 s.", "r²SCAN+rVV10 relaxation, 3 runs (44 atoms): from 10 s (100 k-points, 2 steps) to 18 s (3×3×3 k-mesh, 12 steps) on 16 vCPUs (AMD EPYC), summing to 43 s.", "r²SCAN+rVV10 single point with band energies, 2 runs (44 atoms, 3×3×3 k-mesh): 5 s (bands at 14 k-points) and 7 s (bands at 31 k-points) on 16 vCPUs (AMD EPYC).", "r²SCAN+rVV10+SOC single point with band energies (44 atoms, 3×3×3 k-mesh, bands at 8 k-points): 12 s on 16 vCPUs (AMD EPYC).", "Together these used 25 vCPU-minutes."]}}